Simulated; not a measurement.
{"formula": "Sr6ZrO8", "space_group": "Fm-3m", "property": "spin–orbit splittings at the band edges", "method": {"name": "r²SCAN with spin–orbit coupling", "program": "dft", "known_error": "In our tests on 11 semiconductors with no atom heavier than tellurium, r²SCAN's split-off energies were typically 5% under the measured ones (in Carrier and Wei, arXiv:cond-mat/0403409), while its gaps are usually too narrow, and its spin splittings have had only one test against measurement (Sakano et al., arXiv:1205.3005)."}, "notes": ["The bands, and so the gap, were made self-consistent with spin–orbit coupling, with no atom moved.", "The crystal has an inversion, which with time reversal keeps every level twofold, so no band's spins are split.", "The remaining notes are on the crystal's structure and ground state.", "The gap in r²SCAN is typically 20 to 30% too narrow, by our tests."], "values": {"r²SCAN_gap_without_the_coupling_eV": 4.33, "r²SCAN_gap_with_the_coupling_eV": 4.32, "valence_top_at": "X", "conduction_bottom_at": "Γ", "valence_spin_splitting_meV": 0, "valence_spin_splitting_coefficient_α_eV_Å": 0, "conduction_spin_splitting_meV": 0, "conduction_spin_splitting_coefficient_α_eV_Å": 0}, "structure": {"cell": {"a": 10.145}, "sites": [["Sr", "24d", 0, 0.25, 0.25], ["Zr", "4a", 0, 0, 0], ["O", "8c", 0.25, 0.25, 0.25], ["O", "24e", 0.211, 0, 0]], "relaxed_in": "r²SCAN", "starting_structure": "a calculated one from the Alexandria database"}, "ground_state": {"method": "r²SCAN", "program": "dft", "energy_above_hull_meV_per_atom": 19, "magnetic_order": "none"}, "notes_on_the_results": {"notes": ["Without the coupling, neither edge is a threefold level that lies clear of the other bands, so no split-off energy is given."]}, "run_times": {"this_property": ["r²SCAN+SOC single point with band energies (15 atoms, 4×4×4 k-mesh, with a search for the band edges): 40 s on 16 vCPUs (AMD EPYC)."]}}